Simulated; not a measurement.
{"formula": "Sr2CaWO6", "space_group": "C2/m", "property": "Bader charges", "method": {"name": "r²SCAN, with Bader's analysis of the density", "program": "our DFT code", "known_error": "In our tests on over 100 crystals, our DFT code's and VASP's mean charges of an element differed by 0.01 e in the median, and by about 0.3 e at most, in perchlorates, where our DFT code's match a calculation with all the electrons."}, "notes": ["A Bader charge is not an oxidation state: in a salt it's usually smaller, and in an alloy it also counts how the atoms share the space.", "Our own script averages the atoms' charges, and gives any maximum of the density on a bond between two like atoms of a non-metal or metalloid to those atoms.", "The values leave out spin–orbit coupling.", "The remaining notes are on the crystal's structure and ground state.", "In a wide-gap oxide of Ti, V, Nb, Ta, Mo or W, the gap in r²SCAN is typically 0 to 15% below the measured edge of absorption, by our tests."], "structure": {"cell": {"a": 9.969, "b": 5.79, "c": 5.857, "beta": 124.79}, "sites": [["Sr", "4i", 0.2473, 0, 0.7343], ["Ca", "2a", 0, 0, 0], ["W", "2d", 0, 0.5, 0.5], ["O", "4i", 0.2752, 0, 0.1858], ["O", "8j", 0.0503, 0.267, 0.3253]], "relaxed_in": "r²SCAN", "starting_structure": "a calculated one from the Alexandria database"}, "values": {"mean_charges_e": {"Sr": 1.64, "Ca": 1.57, "W": 3.15, "O": -1.33}, "mean_basin_volumes_Å3": {"Sr": 16.9, "Ca": 10.9, "W": 8.5, "O": 14.3}}, "ground_state": {"method": "r²SCAN", "program": "our DFT code", "energy_above_hull_meV_per_atom": 10, "magnetic_order": "none"}, "notes_on_the_results": {"notes": ["The remaining notes are on the crystal's structure and ground state.", "The crystal lies 10 meV per atom above another structure of this formula, a measured one (COD 2104688) in space group P2_1/c."]}, "run_times": {"this_property": ["Our DFT code, r²SCAN single point with Bader charges (10 atoms, 300 k-points): 13 s on 4 vCPUs (AMD EPYC)."]}}